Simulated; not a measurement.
{"formula": "Ta2VPt", "space_group": "Ama2", "property": "altermagnetism and spin splitting", "method": {"name": "r²SCAN", "program": "The DFT code and BoltzTraP2 26.3.1", "known_error": "Its classing of a given order agreed with a second analysis for all 137 antiferromagnets in our tests, and r²SCAN overstated the largest splitting by 40% in the one metal that we set against photoemission (Yang et al., arXiv:2405.12575)."}, "notes": ["The remaining notes are on the crystal's structure and ground state.", "r²SCAN can give a metal moments that are too large, or that the real one lacks, and can choose the wrong order."], "caution": "The crystal's structure or ground state is in some doubt; see the notes after the results.", "structure": {"cell": {"a": 5.113, "b": 7.153, "c": 7.088}, "sites": [["Ta", "4a", 0, 0, 0], ["Ta", "4b", 0.25, 0.1259, 0.3869], ["V", "4b", 0.25, 0.3757, 0.1374], ["Pt", "4b", 0.25, 0.2538, 0.7585]], "relaxed_in": "r²SCAN", "starting_structure": "a calculated one from the Open Quantum Materials Database"}, "values": {"is_altermagnet": true, "largest_spin_moment_within_a_sphere_μB": 0.96, "wave_type": "d", "mean_splitting_in_the_top_1_eV_of_filled_states_eV": 0.127, "mean_splitting_in_the_bottom_1_eV_of_empty_states_eV": 0.12, "largest_splitting_in_those_filled_states_eV": 0.71, "largest_spin_polarisation_of_a_current_percent": 26, "is_clearly_below_other_sorts_of_order": false, "best_other_order_less_best_altermagnet_meV_per_magnetic_atom": 2.6}, "ground_state": {"method": "r²SCAN", "program": "dft", "energy_above_hull_meV_per_atom": 10, "magnetic_order": "antiferromagnetic", "kind_of_order_is_decided_in_this_method": false}, "notes_on_the_results": {"notes": ["In the calculated order, spins are opposed in all of the V–V pairs at 3.11 Å. The real crystal's pattern can be another.", "It is an altermagnet, of d-wave type. No translation or inversion takes one spin's atoms to the other's, but a twofold rotation does. So the two spins' bands are split, with a sign that changes across two surfaces through Γ. Of the orders that were searched, the best that isn't an altermagnet lies within 4 meV per V of it, which is too close to rank. An order that alternates from cell to cell is no altermagnet. For each of the 5 distinct ways to double the cell, the one that is most like this order was also run, with no atom moved from this order's own relaxed structure. The lowest of those, which alternates across the (011) planes, lies 20 meV per V higher. The energy that is given for the best other order counts the lowest of the doubled cells too.", "The splittings leave out spin–orbit coupling, and are between each band and the same band of the other spin at its k-point. A mean splitting is over a mesh of 1,009 k-points that is skewed to keep off the planes where symmetry allows no splitting. The largest splitting found in the top 1 eV of the filled states is 0.71 eV, between −0.52 and +0.19 eV from the Fermi level, at a point near k = (0.5, 0.43, 0.43). Bands are paired in order of energy, which understates a splitting where they cross. By BoltzTraP2, at 300 K and with one relaxation time for both spins, a current is polarised by up to 26%, one way roughly along [0 1 1] and the other way roughly along [0 1 −1]. Here k is in the reciprocal axes of the conventional cell.", "The remaining notes are on the crystal's structure and ground state.", "The magnetic order is undecided, since the lowest states are too close to rank with confidence."]}, "run_times": {"this_property": ["r²SCAN single point with band energies (8 atoms, 700 k-points, bands at 504 k-points, spin-polarised): 47 s on 16 vCPUs (AMD EPYC).", "BoltzTraP2, band interpolation and Boltzmann transport for one spin (8 atoms, 7 bands, 450 irreducible k-points): 4 s on 16 vCPUs (AMD EPYC).", "r²SCAN single point (8 atoms, 288 k-points, spin-polarised): 45 s on 4 vCPUs (AMD EPYC).", "r²SCAN single point, 5 runs (16 atoms, 144 k-points, spin-polarised): 25 to 57 s each on 16 vCPUs (AMD EPYC), summing to 2.9 min.", "Together these used 63 vCPU-minutes."]}}